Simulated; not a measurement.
{"formula": "Mg4Pd2In5", "space_group": "P2/m", "property": "Bader charges", "method": {"name": "r²SCAN, with Bader's analysis of the density", "program": "our DFT code", "known_error": "In our tests on over 100 crystals, our DFT code's and VASP's mean charges of an element differed by 0.01 e in the median, and by about 0.3 e at most, in perchlorates, where our DFT code's match a calculation with all the electrons."}, "notes": ["Sites are numbered by element in the order of the structure's list, and are given only where an element's atoms differ by 0.05 e or more.", "A Bader charge is not an oxidation state: in a salt it's usually smaller, and in an alloy it also counts how the atoms share the space.", "Our own script averages the atoms' charges, and gives any maximum of the density on a bond between two like atoms of a non-metal or metalloid to those atoms.", "Electrons between the atoms, as in an electride, count as an atom's unless the density has a maximum there."], "structure": {"cell": {"a": 7.602, "b": 3.189, "c": 9.513, "beta": 92.68}, "sites": [["Mg", "2m", 0.2983, 0, 0.5653], ["Mg", "2m", 0.301, 0, 0.1444], ["Pd", "2n", 0.4163, 0.5, 0.358], ["In", "1b", 0, 0.5, 0], ["In", "2n", 0.041, 0.5, 0.3348], ["In", "2n", 0.3501, 0.5, 0.8575]], "relaxed_in": "r²SCAN", "starting_structure": "a calculated one from the Alexandria database"}, "values": {"mean_charges_e": {"Mg": 1.55, "Pd": -1.73, "In": -0.55}, "charges_of_unlike_sites_e": {"In1": -0.67, "In2": -0.5, "In3": -0.53}, "mean_basin_volumes_Å3": {"Mg": 6.6, "Pd": 27.6, "In": 29.7}}, "ground_state": {"method": "r²SCAN", "program": "our DFT code", "energy_above_hull_meV_per_atom": 15, "magnetic_order": "none"}, "run_times": {"this_property": ["Our DFT code, r²SCAN single point with Bader charges (11 atoms, 400 k-points): 11 s on 16 vCPUs (AMD EPYC)."]}}